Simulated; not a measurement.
{"formula": "YbVO3", "space_group": "P-1", "property": "magnetic ordering temperature, exchange couplings and magnons", "method": {"name": "r²SCAN linear response, with a classical Monte Carlo", "program": "The DFT code and UppASD 6.0.2", "known_error": "For each of ten metals of 3d elements in our tests, it gave too high an ordering temperature, by a factor of up to two, and for SrFeO₃ by four."}, "notes": ["The spins are turned slightly, with all the electrons free to relax, and the energy is mapped on E = −Σ J e·e over pairs of unit vectors, so a positive J favours parallel spins.", "The response is on a k-mesh of 450 points, with 212 empty bands and a smearing of 0.1 eV.", "The response leaves out the U with which the crystal was relaxed.", "The Curie–Weiss temperature is much rougher than an ordering temperature, and can have the wrong sign where couplings compete.", "An element's sites are numbered as they come in the structure.", "The remaining notes are on the crystal's structure and ground state.", "r²SCAN binds trivalent Yb too weakly, by about 0.6 eV for each Yb atom beyond its usual error, and divalent YbCl₂ by 0.4, in our tests against measurement. It also puts Yb's filled 4f levels too high, which narrows the gap of a compound of divalent Yb or closes it.", "r²SCAN+U can choose the wrong magnetic order, or give one to a crystal that really has none.", "With a U, an order of the d orbitals can distort a crystal far more than it really does."], "caution": "Some of these results are doubtful; see the notes after them.", "values": {"curie_temperature_K": null}, "structure": {"cell": {"a": 5.241, "b": 5.525, "c": 7.566, "alpha": 90, "beta": 90.54, "gamma": 90.42}, "sites": [["Yb", "2i", 0.0168, 0.4324, 0.2456], ["Yb", "2i", 0.4791, 0.9338, 0.2499], ["V", "1a", 0, 0, 0], ["V", "1b", 0, 0, 0.5], ["V", "1e", 0.5, 0.5, 0], ["V", "1h", 0.5, 0.5, 0.5], ["O", "2i", 0.1092, 0.9623, 0.7466], ["O", "2i", 0.1903, 0.7036, 0.0563], ["O", "2i", 0.2076, 0.6915, 0.4466], ["O", "2i", 0.3042, 0.2003, 0.0539], ["O", "2i", 0.3039, 0.1996, 0.4448], ["O", "2i", 0.3954, 0.4652, 0.7513]], "relaxed_in": "r²SCAN+U (U = 1 eV on V)", "starting_structure": "a measured one from the Crystallography Open Database"}, "measured": ["The measured magnetic order of its V atoms is antiferromagnetic, in a G-type pattern, at 1.5 K, by neutron diffraction, on a polycrystal (Muñoz et al., Journal of Materials Chemistry, 2003).", "The measured Néel temperature of its V atoms is 104 K, by diffraction, heat capacity and magnetisation, on a polycrystal (Muñoz et al., Journal of Materials Chemistry, 2003).", "A real order can be non-collinear, or repeat over a longer distance than any of the few arrangements that are calculated."], "ground_state": {"method": "r²SCAN+U", "program": "dft", "energy_above_hull_meV_per_atom": 0, "magnetic_order": "ferrimagnetic"}, "notes_on_the_results": {"notes": ["Because of the f moments of Yb, none of the figures below is given as a value.", "An oxide or a halide without a gap is often a false metal, whose couplings can be far from the real crystal's.", "In this calculation it is a metal. Its spins are V1 0.75, V3 0.80, V4 0.92 and V2 1.52 μB, with what they induce around them. The moments on Yb2 (0.61 μB) and Yb1 (0.61 μB) count as induced, and not as spins. Spin–orbit coupling is left out, and the functional describes the f moments of Yb badly, so what follows may be far from the truth.", "The chief couplings in meV, each with the first atom's number of such neighbours: V1–V2 +12.2 (2 at 3.78 Å); V3–V4 +16.0 (2 at 3.78 Å); V1–V3 +23.4 (2 at 3.79 Å), +16.7 (2 at 3.82 Å); V4–V2 +13.9 (2 at 3.79 Å), +22.1 (2 at 3.82 Å).", "All of one atom's couplings add up to: V1 +110, V3 +105, V4 +100, V2 +83.1 meV. The model fades them out between 7 and 14 Å, and each sum is of the faded ones, though the chief couplings are given whole.", "In the model this order is stable against every small turn, so no spiral, canting or other order lies lower.", "In a classical Monte Carlo (UppASD) it orders at 265 K, against 389 K in mean field. Pairs with the small moments of V1, V3 and V4 carry 98% of the couplings. Such moments change their size as they turn, which the model leaves out, so the temperatures are rough. The Curie–Weiss temperature is +323 K.", "Magnons, by UppASD's linear spin-wave theory without anisotropy: their band is 507 meV wide, and the stiffness D of ħω = Dq² is 411 meV Å², the geometric mean of three principal values that run from 330 to 520. That is an exchange stiffness A of 3.0 pJ/m. The higher magnons would be broadened by the electrons' spin flips.", "The remaining notes are on the crystal's structure and ground state.", "The crystal's relaxation began in space group Pnma with 20 atoms in the primitive cell, and didn't keep that symmetry.", "The crystal comes out as a metal with its U, which suits insulators: a U favours moments, and an order of charges or orbitals that would open a gap can be missed."]}, "run_times": {"this_property": ["r²SCAN single point (20 atoms, 72 k-points, spin-polarised, light settings): 54 s on 16 vCPUs (AMD EPYC).", "r²SCAN single point with exchange couplings (20 atoms, 450 k-points, spin-polarised): 2.6 h on 32 vCPUs (AMD EPYC).", "UppASD, classical Heisenberg Monte Carlo temperature scan with the model's ground state and spin waves (4 spins and 416 couplings per cell, supercells of some thousands of spins): 17 s on 16 vCPUs (Intel Xeon).", "Together these used 84 vCPU-hours."]}}